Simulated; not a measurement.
{"material": "amorphous Nb₃₉Si₃₇Ge₂₄ oxide", "nominal_atomic_percent": {"Ge": 7.51, "Nb": 12.21, "O": 68.7, "Si": 11.58}, "how_its_cells_were_made": "The learned potential PET-MAD-S 1.6 cooled 6 melts of about 98 atoms (starting temperature 3600 to 4100 K) at 80 to 91 K/ps, with its pressure corrected to DFT's, to 45% of their starting temperature, and then to 300 K in a few ps. VASP, in r²SCAN+rVV10 without spin, then relaxed each glass's atoms and volume at 0 K. Springs kept the hot anions from pairing. So fast a quench leaves more disorder than a real glass has, and the composition may really crystallise or unmix.", "cell": "Number 4 of 6. One cell's values scatter about the glass's.", "atoms_in_the_cell": {"Ge": 8, "Nb": 12, "O": 70, "Si": 12}, "structure": {"method": "A learned potential's quench, last relaxed in r²SCAN+rVV10 by our DFT code.", "cubic_cell_side_angstrom": 11.832, "positions_angstrom": {"Ge": [[6.51, 8.1, 3.01], [10.98, 11.46, 4.51], [0.28, 6.72, 1.57], [5.08, 5.79, 1.55], [5.71, 10.25, 8.96], [1.21, 7.91, 6.83], [11.4, 5.01, 6.55], [1.9, 7.13, 4.15]], "Nb": [[8.3, 8.47, 9.53], [7.54, 1.13, 10.43], [10.5, 9.84, 7.73], [5.15, 11.12, 2.75], [5.86, 0.27, 6.23], [2.76, 6.74, 10.79], [0.84, 4.31, 9.67], [3.21, 8.65, 1.44], [3.02, 4.0, 3.78], [5.44, 2.57, 1.54], [1.72, 1.31, 11.66], [10.11, 9.21, 11.82]], "O": [[4.97, 0.58, 1.54], [7.19, 2.33, 9.04], [10.92, 11.36, 8.82], [5.26, 7.52, 7.15], [4.14, 3.51, 5.33], [8.37, 6.73, 8.79], [4.23, 7.04, 0.54], [0.52, 10.89, 3.58], [2.43, 5.64, 4.84], [8.59, 9.96, 8.38], [3.17, 10.59, 2.81], [10.93, 7.83, 0.88], [10.79, 10.66, 6.07], [0.39, 7.11, 3.25], [2.29, 11.47, 10.85], [6.4, 8.77, 9.49], [8.31, 8.61, 11.42], [9.36, 0.67, 10.61], [1.83, 7.04, 0.8], [10.25, 8.81, 9.88], [1.66, 4.61, 2.47], [11.13, 3.99, 10.28], [1.0, 2.95, 0.54], [9.47, 11.02, 3.79], [2.62, 7.55, 7.76], [2.07, 2.71, 9.77], [6.01, 8.14, 4.68], [6.5, 11.52, 9.93], [11.23, 3.92, 5.24], [3.91, 5.27, 7.35], [6.04, 3.84, 7.23], [7.49, 0.69, 6.02], [2.56, 8.69, 10.81], [9.89, 8.06, 7.15], [9.28, 10.35, 1.29], [5.14, 1.44, 7.58], [5.42, 4.35, 0.65], [0.25, 6.58, 6.23], [4.1, 10.04, 0.3], [6.57, 2.7, 2.8], [7.07, 11.08, 2.69], [1.15, 6.25, 10.0], [3.82, 2.77, 2.57], [1.49, 0.41, 1.5], [1.46, 9.53, 1.45], [3.15, 7.84, 3.1], [0.12, 1.22, 10.63], [11.39, 3.01, 2.77], [6.54, 6.62, 2.11], [5.06, 11.79, 4.5], [3.57, 2.15, 11.64], [8.12, 8.76, 3.01], [0.57, 4.34, 7.82], [5.26, 9.14, 2.29], [11.18, 1.32, 4.8], [4.18, 6.76, 9.53], [4.2, 5.35, 2.95], [5.85, 10.5, 7.26], [2.97, 4.73, 10.89], [9.76, 5.35, 7.03], [5.67, 5.64, 5.39], [4.04, 10.33, 9.36], [1.77, 8.48, 5.28], [0.41, 9.06, 7.84], [6.8, 1.85, 0.05], [11.18, 10.72, 11.38], [11.44, 5.17, 1.12], [4.77, 3.23, 9.5], [7.74, 6.94, 6.25], [1.62, 2.75, 4.41]], "Si": [[0.43, 3.89, 1.73], [4.91, 4.53, 6.28], [0.01, 2.72, 4.32], [3.48, 3.25, 10.46], [6.18, 7.08, 5.88], [1.61, 10.88, 2.39], [8.98, 6.73, 7.25], [4.02, 6.78, 7.9], [8.5, 10.32, 2.7], [10.87, 0.08, 10.33], [3.24, 10.19, 10.76], [5.77, 2.73, 8.34]]}}, "density": {"method": "The volume that VASP's r²SCAN+rVV10 gave after the learned potential's quench.", "known_error": "It was 4% from the measured density (root mean square) in 45 oxide glasses and dense films.", "g_per_cm3": 3.16}, "thermal_conductivity": {"method": "Calculated by the harmonic theory of Allen and Feldman, in r²SCAN+rVV10 without spin, by our plane-wave PAW DFT code. That relaxed the cell's atoms again at its volume, to 0.003 eV/Å, and found its force constants by perturbation theory, at 500 eV and Γ. They were interpolated to 4×4×4 wavevectors, with the long-ranged forces of the Born charges. A mode's diffusivity sums its couplings to the others by the heat flux, and we gave that sum's delta function a Gaussian's standard deviation of 1.2 meV, which is four spacings of the lower half of the modes. The modes have Bose–Einstein statistics, and the structure is frozen at every temperature. Anharmonicity, the long free paths of sound waves, any electrons' heat and a film's interfaces are left out.", "known_error": "It usually reads low, and it failed its check on films. For about 55 bulk oxide glasses at room temperature, it gave a median 0.8 of the measured value, and 0.65 to 1.1 for eight in ten. About a quarter of those were measured as diffusivities, which we multiplied by our own heat capacities. For 19 oxide and nitride films the median was 0.8 too, but that range was 0.5 to 1.6, and it predicted the changes between one laboratory's films no better than assuming none. In–Zn and In–Ga–Zn oxides read 0.45 to 0.75, and no oxide of Hf or Zr could be checked. Other temperatures are nearly unchecked, and the cold values can be much lower still, as Si₃N₄'s was at 100 K.", "cautions": ["Some of these results are doubtful; see the notes after them."], "at_300_k_w_per_m_k": 0.608, "along_x_y_and_z_at_300_k_w_per_m_k": [0.589, 0.623, 0.612], "by_temperature_w_per_m_k": {"100 K": 0.363, "150 K": 0.467, "200 K": 0.531, "250 K": 0.575, "300 K": 0.608, "400 K": 0.653, "500 K": 0.681, "600 K": 0.7}, "notes_on_the_results": {"cautions": ["In this cell, some interpolated modes away from Γ are imaginary, and are left out."]}}, "dielectric_response": {"method": "Perturbation theory in r²SCAN+rVV10 by our DFT code, on a shifted 2×2×2 mesh, with the ions' part from the harmonic modes at Γ. One soft mode can dominate that part in a cell.", "known_error": "These weren't themselves checked against measurements. In 356 oxide cells both constants were a median 2% above those of a method in VASP, whose static constant erred by about 25% against measured oxides. That one was 1.6 to 1.8 times too high for five of nine films with much La or Zr, and only 0.4 to 0.6 of the four highest measured constants, those of Nb₂O₅, SrTa₂O₆, LaLuO₃ and a bismuth borate.", "electronic_dielectric_constant": 2.82, "static_dielectric_constant": 7.85, "mean_born_charges_e": {"Ge": 3.63, "Nb": 4.89, "O": -1.87, "Si": 3.6}}, "run_times": ["r²SCAN+rVV10 relaxation, perturbation theory with a field and Allen–Feldman sums in our DFT code (102 atoms): 603 s on 16 vCPUs (AMD EPYC)."]}